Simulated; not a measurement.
{"material": "Ag(001) on Pt₂Si(112) (ThH₂ structure)", "family": "metal films on silicides and a germanide", "design": {"metal": "Ag(001)", "substrate": "Pt2Si(112)"}, "interface": "Ag(001) on Pt₂Si(112) (ThH₂ structure)", "metal_structure": "fcc", "model": "A clean film on a clean face, at 0 K. It is strained to a common cell with at least six of its atoms to a layer, and never to a smaller one or a multiple of that, even where the two lattices match, so it usually meets the face at many different sites. The work of adhesion is the work to part them, or twice the metal's surface energy if that is less. The contact angle follows from it by the Young–Dupré equation.", "method": "r²SCAN+rVV10 with PAW at 450 eV, in the DFT code. The learned potential PET-MAD searched for the face's reconstruction and the film's placing, and DFT relaxed the lowest that it found, with the ceramic's lower half held and the film's outer layers rigid. There is no dipole correction. Each material's crystal and surface energy, and an insulator's band edges, were calculated once beforehand, and aren't among this design's timed runs.", "check_against_measurements": {"summary": "No measurement of wetting was found for these crystals, so the values are unchecked. On insulating oxides and halides, the same method's changes were 0.73 J/m² off, against 0.84 for predicting none.", "properties": {}}, "work_of_adhesion_J_per_m2": 2.38, "work_to_part_J_per_m2": 2.38, "work_to_part_before_sides_relax_J_per_m2": 2.53, "work_to_part_by_PET_MAD_J_per_m2": 2.01, "given_back_as_sides_relax_J_per_m2": {"film": 0.09, "ceramic": 0.07}, "contact_angle_degrees": 33, "metal_surface_energy_J_per_m2": 1.29, "ceramic_surface_energy_mean_of_both_faces_J_per_m2": 1.81, "first_layer_above_highest_ceramic_atom_angstrom": 2.23, "first_layer_to_nearest_ceramic_atom": {"Ag–Si": {"least_angstrom": 2.48, "mean_angstrom": 3.2, "film_atoms": 14, "film_atoms_near_the_least": 6, "near_means_within_angstrom": 0.35}, "Ag–Pt": {"least_angstrom": 2.79, "mean_angstrom": 2.91, "film_atoms": 14, "film_atoms_near_the_least": 12, "near_means_within_angstrom": 0.35}}, "in_the_top_angstrom_of_a_cell_of_the_bare_face": "1 Si and 2 Pt", "area_angstrom2": 113.2, "film_principal_strains": [0.0081, -0.0346], "angle_as_laid_between_film_shortest_in_plane_bond_and_face_shortest_repeat_degrees": 0.0, "k_mesh": [5, 2, 1], "crystals": ["Pt₂Si is indexed in I4/mmm, with a = 3.935 Å, c = 5.933 Å, as DFT relaxed it. It started from the Crystallography Open Database's entry 1539010, which PET-MAD relaxed first."], "structure_relaxed_by_PET_MAD": {"cell_angstrom": [[-5.564, 0.0, 0.0], [0.0, -20.335, 0.0], [0.0, 0.0, 27.751]], "elements": ["Si", "Si", "Si", "Si", "Si", "Pt", "Pt", "Pt", "Pt", "Pt", "Pt", "Pt", "Pt", "Pt", "Pt", "Si", "Si", "Si", "Si", "Si", "Pt", "Pt", "Pt", "Pt", "Pt", "Pt", "Pt", "Pt", "Pt", "Pt", "Si", "Si", "Si", "Si", "Si", "Pt", "Pt", "Pt", "Pt", "Pt", "Pt", "Pt", "Pt", "Pt", "Pt", "Pt", "Pt", "Pt", "Pt", "Pt", "Pt", "Pt", "Pt", "Pt", "Pt", "Si", "Si", "Si", "Si", "Si", "Pt", "Pt", "Pt", "Pt", "Pt", "Pt", "Pt", "Pt", "Pt", "Pt", "Si", "Si", "Si", "Si", "Si", "Ag", "Ag", "Ag", "Ag", "Ag", "Ag", "Ag", "Ag", "Ag", "Ag", "Ag", "Ag", "Ag", "Ag", "Ag", "Ag", "Ag", "Ag", "Ag", "Ag", "Ag", "Ag", "Ag", "Ag", "Ag", "Ag", "Ag", "Ag", "Ag", "Ag", "Ag", "Ag", "Ag", "Ag", "Ag", "Ag", "Ag", "Ag", "Ag", "Ag", "Ag", "Ag", "Ag", "Ag", "Ag", "Ag", "Ag", "Ag", "Ag", "Ag", "Ag", "Ag", "Ag", "Ag", "Ag", "Ag"], "positions_angstrom": [[-2.785, -13.846, 5.5], [-2.785, -9.779, 5.5], [-2.785, -5.712, 5.5], [-2.785, -1.645, 5.5], [-2.785, -17.913, 5.5], [-4.129, -15.879, 5.642], [-4.129, -11.812, 5.642], [-4.129, -7.745, 5.642], [-4.129, -3.678, 5.642], [-4.129, -19.946, 5.642], [-1.443, -15.879, 5.645], [-1.443, -11.812, 5.645], [-1.443, -7.745, 5.645], [-1.443, -3.678, 5.645], [-1.443, -19.946, 5.645], [-0.001, -15.878, 7.542], [-0.001, -11.811, 7.542], [-0.001, -7.744, 7.542], [-0.001, -3.677, 7.542], [-0.001, -19.945, 7.542], [-1.387, -13.844, 7.583], [-1.387, -9.778, 7.583], [-1.387, -5.711, 7.583], [-1.387, -1.644, 7.583], [-1.387, -17.912, 7.583], [-4.179, -13.844, 7.583], [-4.179, -9.777, 7.583], [-4.179, -5.71, 7.583], [-4.179, -1.644, 7.583], [-4.179, -17.911, 7.583], [-2.782, -13.844, 9.574], [-2.782, -9.777, 9.574], [-2.782, -5.71, 9.574], [-2.782, -1.643, 9.574], [-2.782, -17.911, 9.574], [-4.173, -15.877, 9.574], [-4.173, -11.81, 9.574], [-4.173, -7.743, 9.574], [-4.173, -3.676, 9.574], [-4.173, -19.944, 9.574], [-1.391, -15.877, 9.574], [-1.391, -11.81, 9.574], [-1.391, -7.743, 9.574], [-1.391, -3.676, 9.574], [-1.391, -19.944, 9.574], [-1.386, -13.861, 11.584], [-1.388, -9.76, 11.589], [-1.38, -5.716, 11.565], [-1.391, -1.644, 11.608], [-1.379, -17.901, 11.566], [-4.182, -13.862, 11.583], [-4.181, -9.762, 11.588], [-4.19, -5.718, 11.563], [-4.176, -1.645, 11.608], [-4.188, -17.902, 11.566], [0.0, -15.874, 11.714], [-0.0, -11.809, 11.661], [-0.001, -7.747, 11.709], [-0.001, -3.667, 11.682], [0.0, -19.952, 11.678], [-4.161, -15.892, 13.712], [-4.155, -11.814, 13.618], [-4.162, -7.725, 13.702], [-4.162, -3.713, 13.662], [-4.161, -19.905, 13.654], [-1.404, -15.892, 13.71], [-1.406, -11.815, 13.618], [-1.405, -7.723, 13.702], [-1.402, -3.715, 13.663], [-1.401, -19.906, 13.653], [-2.783, -13.828, 13.592], [-2.782, -9.794, 13.608], [-2.784, -5.71, 13.528], [-2.781, -1.637, 13.657], [-2.781, -17.91, 13.535], [-5.571, -35.006, 15.872], [-5.564, -32.101, 16.024], [-5.571, -29.201, 15.896], [-5.559, -26.185, 15.464], [-5.566, -23.368, 16.006], [-5.565, -20.528, 16.011], [-5.577, -38.052, 15.509], [-8.354, -34.989, 16.024], [-8.347, -32.084, 16.086], [-8.354, -29.194, 16.026], [-8.343, -26.298, 16.024], [-8.349, -23.359, 16.052], [-8.348, -20.497, 16.061], [-8.362, -37.883, 16.022], [-6.95, -36.466, 18.07], [-6.948, -33.571, 18.098], [-6.949, -30.624, 18.102], [-6.945, -27.726, 18.073], [-6.941, -24.866, 18.077], [-6.954, -21.933, 18.121], [-6.941, -18.992, 18.068], [-4.205, -36.47, 18.069], [-4.184, -33.573, 18.099], [-4.186, -30.622, 18.102], [-4.199, -27.721, 18.066], [-4.182, -24.864, 18.079], [-4.181, -21.935, 18.121], [-4.184, -18.999, 18.077], [-5.567, -35.003, 20.214], [-5.567, -32.098, 20.214], [-5.567, -29.193, 20.214], [-5.567, -26.288, 20.214], [-5.567, -23.383, 20.214], [-5.567, -20.478, 20.214], [-5.567, -37.908, 20.214], [-8.349, -35.003, 20.214], [-8.349, -32.098, 20.214], [-8.349, -29.193, 20.214], [-8.349, -26.288, 20.214], [-8.349, -23.383, 20.214], [-8.349, -20.478, 20.214], [-8.349, -37.908, 20.214], [-6.958, -36.455, 22.251], [-6.958, -33.55, 22.251], [-6.958, -30.646, 22.251], [-6.958, -27.74, 22.251], [-6.958, -24.836, 22.251], [-6.958, -21.93, 22.251], [-6.958, -19.026, 22.251], [-4.176, -36.455, 22.251], [-4.176, -33.55, 22.251], [-4.176, -30.646, 22.251], [-4.176, -27.74, 22.251], [-4.176, -24.836, 22.251], [-4.176, -21.93, 22.251], [-4.176, -19.026, 22.251]]}, "structure_relaxed_by_DFT": {"cell_angstrom": [[-5.564, 0.0, 0.0], [0.0, -20.335, 0.0], [0.0, 0.0, 27.751]], "elements": ["Si", "Si", "Si", "Si", "Si", "Pt", "Pt", "Pt", "Pt", "Pt", "Pt", "Pt", "Pt", "Pt", "Pt", "Si", "Si", "Si", "Si", "Si", "Pt", "Pt", "Pt", "Pt", "Pt", "Pt", "Pt", "Pt", "Pt", "Pt", "Si", "Si", "Si", "Si", "Si", "Pt", "Pt", "Pt", "Pt", "Pt", "Pt", "Pt", "Pt", "Pt", "Pt", "Pt", "Pt", "Pt", "Pt", "Pt", "Pt", "Pt", "Pt", "Pt", "Pt", "Si", "Si", "Si", "Si", "Si", "Pt", "Pt", "Pt", "Pt", "Pt", "Pt", "Pt", "Pt", "Pt", "Pt", "Si", "Si", "Si", "Si", "Si", "Ag", "Ag", "Ag", "Ag", "Ag", "Ag", "Ag", "Ag", "Ag", "Ag", "Ag", "Ag", "Ag", "Ag", "Ag", "Ag", "Ag", "Ag", "Ag", "Ag", "Ag", "Ag", "Ag", "Ag", "Ag", "Ag", "Ag", "Ag", "Ag", "Ag", "Ag", "Ag", "Ag", "Ag", "Ag", "Ag", "Ag", "Ag", "Ag", "Ag", "Ag", "Ag", "Ag", "Ag", "Ag", "Ag", "Ag", "Ag", "Ag", "Ag", "Ag", "Ag", "Ag", "Ag", "Ag", "Ag"], "positions_angstrom": [[-2.785, -13.846, 5.5], [-2.785, -9.779, 5.5], [-2.785, -5.712, 5.5], [-2.785, -1.645, 5.5], [-2.785, -17.913, 5.5], [-4.129, -15.879, 5.642], [-4.129, -11.812, 5.642], [-4.129, -7.745, 5.642], [-4.129, -3.678, 5.642], [-4.129, -19.946, 5.642], [-1.443, -15.879, 5.645], [-1.443, -11.812, 5.645], [-1.443, -7.745, 5.645], [-1.443, -3.678, 5.645], [-1.443, -19.946, 5.645], [-0.001, -15.878, 7.542], [-0.001, -11.811, 7.542], [-0.001, -7.744, 7.542], [-0.001, -3.677, 7.542], [-0.001, -19.945, 7.542], [-1.387, -13.844, 7.583], [-1.387, -9.778, 7.583], [-1.387, -5.711, 7.583], [-1.387, -1.644, 7.583], [-1.387, -17.912, 7.583], [-4.179, -13.844, 7.583], [-4.179, -9.777, 7.583], [-4.179, -5.71, 7.583], [-4.179, -1.644, 7.583], [-4.179, -17.911, 7.583], [-2.782, -13.844, 9.574], [-2.782, -9.777, 9.574], [-2.782, -5.71, 9.574], [-2.782, -1.643, 9.574], [-2.782, -17.911, 9.574], [-4.173, -15.877, 9.574], [-4.173, -11.81, 9.574], [-4.173, -7.743, 9.574], [-4.173, -3.676, 9.574], [-4.173, -19.944, 9.574], [-1.391, -15.877, 9.574], [-1.391, -11.81, 9.574], [-1.391, -7.743, 9.574], [-1.391, -3.676, 9.574], [-1.391, -19.944, 9.574], [-1.386, -13.862, 11.572], [-1.388, -9.763, 11.576], [-1.378, -5.717, 11.547], [-1.393, -1.646, 11.597], [-1.379, -17.904, 11.55], [-4.18, -13.862, 11.572], [-4.179, -9.763, 11.576], [-4.189, -5.717, 11.547], [-4.173, -1.646, 11.597], [-4.187, -17.904, 11.55], [-0.002, -15.876, 11.66], [-0.001, -11.811, 11.61], [-0.002, -7.75, 11.656], [-0.002, -3.667, 11.634], [-0.001, -19.956, 11.629], [-4.155, -15.898, 13.633], [-4.154, -11.818, 13.558], [-4.155, -7.725, 13.626], [-4.16, -3.717, 13.599], [-4.16, -19.912, 13.594], [-1.413, -15.898, 13.632], [-1.415, -11.818, 13.558], [-1.413, -7.725, 13.626], [-1.409, -3.716, 13.599], [-1.408, -19.912, 13.594], [-2.784, -13.827, 13.571], [-2.784, -9.802, 13.586], [-2.784, -5.708, 13.502], [-2.784, -1.642, 13.636], [-2.784, -17.923, 13.51], [-5.567, -35.028, 15.804], [-5.568, -32.096, 15.959], [-5.567, -29.166, 15.838], [-5.564, -26.171, 15.373], [-5.568, -23.365, 15.94], [-5.567, -20.528, 15.949], [-5.57, -38.065, 15.415], [-8.35, -35.018, 15.964], [-8.35, -32.098, 16.017], [-8.349, -29.184, 15.966], [-8.347, -26.315, 15.97], [-8.35, -23.375, 15.992], [-8.349, -20.488, 16.001], [-8.353, -37.875, 15.968], [-6.932, -36.471, 17.973], [-6.949, -33.579, 17.997], [-6.948, -30.624, 18.002], [-6.935, -27.725, 17.977], [-6.946, -24.869, 17.978], [-6.952, -21.936, 18.026], [-6.947, -18.994, 17.975], [-4.195, -36.468, 17.976], [-4.189, -33.578, 17.997], [-4.187, -30.623, 18.002], [-4.194, -27.726, 17.978], [-4.195, -24.871, 17.976], [-4.181, -21.936, 18.026], [-4.196, -18.993, 17.974], [-5.566, -35.003, 20.08], [-5.566, -32.098, 20.08], [-5.566, -29.194, 20.08], [-5.566, -26.288, 20.08], [-5.566, -23.384, 20.08], [-5.566, -20.478, 20.08], [-5.566, -37.908, 20.08], [-8.348, -35.003, 20.08], [-8.348, -32.098, 20.08], [-8.348, -29.194, 20.08], [-8.348, -26.288, 20.08], [-8.348, -23.384, 20.08], [-8.348, -20.478, 20.08], [-8.348, -37.908, 20.08], [-6.957, -36.456, 22.117], [-6.957, -33.551, 22.117], [-6.957, -30.646, 22.117], [-6.957, -27.741, 22.117], [-6.957, -24.836, 22.117], [-6.957, -21.931, 22.117], [-6.957, -19.026, 22.117], [-4.175, -36.456, 22.117], [-4.175, -33.551, 22.117], [-4.175, -30.646, 22.117], [-4.175, -27.741, 22.117], [-4.175, -24.836, 22.117], [-4.175, -21.931, 22.117], [-4.175, -19.026, 22.117]]}, "run_times": ["search of a film's placings with PET-MAD (131 atoms): 55 s on 16 vCPUs (AMD EPYC).", "r²SCAN+rVV10 relaxation of a slab, 5 runs (56 to 131 atoms): 40 to 776 s each on 16 vCPUs (AMD EPYC, Intel Xeon)."]}